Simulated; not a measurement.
{"formula": "C8H8Cl2O6", "space_group": "P2_1/c", "property": "band gap", "method": {"name": "HSE06, without phonons or spin–orbit coupling, but for the values that name the coupling", "program": "dft", "known_error": ""}, "notes": ["Coordinates of k are in the reciprocal axes of the conventional cell."], "values": {"band_gap_eV": 3.81, "gap_type": "direct", "valence_top_at": "zone-boundary point k = (0.5, 0, 0)", "conduction_bottom_at": "zone-boundary point k = (0.5, 0, 0)", "least_direct_gap_eV": 3.81, "band_gap_with_spin_orbit_eV": 3.81}, "structure": {"cell": {"a": 10.479, "b": 7.113, "c": 6.621, "beta": 92.67}, "sites": [["C", "4e", 0.0421, 0.1814, 0.4722], ["C", "4e", 0.0855, 0.6491, 0.994], ["C", "4e", 0.1297, 0.0342, 0.4658], ["C", "4e", 0.2659, 0.0814, 0.435], ["H", "4e", 0.0754, 0.1762, 0.9527], ["H", "4e", 0.3787, 0.2318, 0.8289], ["H", "4e", 0.4255, 0.7186, 0.145], ["H", "4e", 0.4585, 0.6216, 0.8016], ["O", "4e", 0.2813, 0.2395, 0.3391], ["O", "4e", 0.3552, 0.5184, 0.9965], ["O", "4e", 0.4864, 0.6822, 0.6796], ["Cl", "4e", 0.1837, 0.6561, 0.4819]], "relaxed_in": "r²SCAN+rVV10", "starting_structure": "a measured one from the Crystallography Open Database"}, "ground_state": {"method": "r²SCAN+rVV10", "program": "dft", "energy_above_hull_meV_per_atom": 159, "band_gap_eV": 3.05, "magnetic_order": "none"}, "notes_on_the_results": {"notes": ["Spin–orbit coupling doesn't change the gap in r²SCAN on this structure, and so is taken not to change HSE06's.", "The remaining notes are on the crystal's structure and ground state.", "Its volume ends 7% smaller than in the measured structure from which it began. The calculation leaves out thermal and zero-point expansion."]}, "run_times": {"this_property": ["HSE06 single point with band energies (48 atoms, 12 k-points, bands at 6 k-points): 25 s on 16 vCPUs (AMD EPYC).", "r²SCAN single point, 2 runs (48 atoms): 5 s (24 k-points) and 12 s (90 k-points) on 16 vCPUs (AMD EPYC).", "r²SCAN single point with band energies, 2 runs (48 atoms, 24 k-points): 8 s (bands at 17 k-points) and 16 s (bands at 73 k-points) on 16 vCPUs (AMD EPYC).", "r²SCAN+SOC single point with band energies (48 atoms, 24 k-points, with a search for the band edges over many further k-points): 23 s on 16 vCPUs (AMD EPYC).", "Together these used 24 vCPU-minutes.", "Of these, the runs added for a study of the band edges with spin–orbit coupling (methods run: r²SCAN, r²SCAN+SOC) used 17 vCPU-minutes.", "A calculation may also rest on runs that weren't added for it."]}}